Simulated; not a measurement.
{"material": "amorphous Ge₃₁Se₅₃Te₁₆", "family": "infrared chalcogenide glasses", "design": {"base": "Se", "second": "Te", "second_percent": 16, "third": "Ge", "third_percent": 31, "fourth": null, "fourth_percent": 0}, "nominal_atomic_percent": {"Ge": 31.0, "Se": 53.0, "Te": 16.0}, "method": "A learned potential (a NEP) cooled 6 melts of about 100 atoms (starting temperature 1200 K) at 0.7 K/ps, under 0.3 GPa, and another, PET-MAD, annealed them. r²SCAN+rVV10 then relaxed each glass's atoms and volume at 0 K. The melts were cooled under a load, which was chosen to bring six trial glasses near their measured densities. So fast a quench leaves more disorder than a real glass has, and the composition may really crystallise or unmix. VASP then calculated the cells in r²SCAN+rVV10 at one k-point, without spin. A cell counts as relaxed if no force is over 0.15 eV/Å. A learned potential proposes how the ions follow a strain or a field, and directions in which it slides are pinned. That can leave one cell's modulus a fifth too high. The moduli are Voigt's averages, an upper bound. Neighbours are counted within 0.4 Å of the sum of their covalent radii but not across four-membered rings, and their means are over the atoms. The mean bond length averages each kind of bond's median. The formation energy is from the elements' crystals and molecules, whose runs had their own cutoff and k-meshes, with no correction. The electrons' responses are plain r²SCAN's. The spectrum is of independent electrons on a finer mesh, with the empty bands raised by HSE06's shift. Tauc's line is fitted where α is 100,000 to 400,000 per cm. The index is at 1550 nm, from that spectrum alone. The index leaves out the defects' absorption, below the Tauc gap or under 0.25 eV in r²SCAN. A nearly gapless cell's index can be a fifth from the others'.", "check_against_measurements": {"summary": "Against measurements on chalcogenide films and glasses, this method's mean error, and its root-mean-square error in a change, were: density 3% low and 4% (32 cases, and 1 with no value); Young's modulus 14% low and 20% (32 cases); index 7% high and 11% (18 cases); dielectric constant κ 4% high and 24% (8 cases, and 2 with no value); Tauc gap 22% low and 29% (27 cases). Over amorphous materials of all sorts, they were 1% high and 2% for 50 bond lengths, and 1% high and 13% for 53 coordination numbers. Between like materials the Tauc gap did no better than predicting no change. There were too few cases to judge dielectric constant κ. No formation energy or thermal conductivity was compared.", "properties": {"density": {"bar": "met", "least_change_taken_as_resolved": "10%"}, "Young's modulus": {"bar": "missed, with an error in a change of 20%, against a bar of 13% and 44% for predicting no change", "least_change_taken_as_resolved": "22%"}, "refractive index": {"bar": "missed, with an error in a change of 11%, against a bar of 3.5% and 22% for predicting no change", "least_change_taken_as_resolved": "13%"}, "mean bond length": {"bar": "missed, with an error in a change of 2.7% among films, against a bar of 2% and 22% for predicting no change", "least_change_taken_as_resolved": "4%"}, "mean coordination number": {"bar": "missed, with an error in a change of 13% (15% among films), against a bar of 10% and 69% for predicting no change", "least_change_taken_as_resolved": "17%"}}, "failed": {"Tauc gap, between like materials": "an error in a change of 29%, against a bar of 9% and 24% for predicting no change"}}, "remarks": ["Tauc's line is fitted to the cells' mean r²SCAN spectrum of independent electrons, raised by that much, where α is 100,000 to 400,000 cm⁻¹."], "density_g_per_cm3": {"mean": 4.51, "standard_error": 0.025, "cells": 6}, "youngs_modulus_gpa": {"mean": 18.768, "standard_error": 0.673, "cells": 6}, "refractive_index": {"mean": 2.852, "standard_error": 0.059, "cells": 4}, "static_dielectric_constant": {"mean": 13.262, "standard_error": 2.398, "cells": 3}, "tauc_gap_ev": {"mean": 1.139, "standard_error": 0.095, "cells": 4}, "mean_coordination": {"mean": 2.633, "standard_error": 0.012, "cells": 6}, "mean_bond_length_angstrom": {"mean": 2.444, "standard_error": 0.003, "cells": 6}, "formation_energy_ev_per_atom": {"mean": -0.141, "standard_error": 0.004, "cells": 6}, "reuss_lower_bound_on_youngs_modulus_gpa": 16.511, "neighbours": {"Ge": {"Ge": {"number": 0.075, "median_distance_angstrom": 2.471}, "Se": {"number": 3.21, "median_distance_angstrom": 2.387}, "Te": {"number": 0.591, "median_distance_angstrom": 2.616}}, "Se": {"Ge": {"number": 1.877, "median_distance_angstrom": 2.387}, "Se": {"number": 0.031, "median_distance_angstrom": 2.365}, "Te": {"number": 0.142, "median_distance_angstrom": 2.576}}, "Te": {"Ge": {"number": 1.146, "median_distance_angstrom": 2.616}, "Se": {"number": 0.469, "median_distance_angstrom": 2.576}, "Te": {"number": 0.542, "median_distance_angstrom": 2.821}}}, "spectrum": {"note": "Near and below the gap it includes the defect states that so fast a quench leaves.", "photon_energy_ev": [0.1, 0.6, 1.1, 1.6, 2.1, 2.6, 3.1, 3.6, 4.1], "epsilon_2": [0.0, 0.0, 0.244, 1.408, 4.034, 5.665, 7.086, 7.058, 6.499]}, "notes_on_the_results": {"remarks": ["Cell 2 gave no response to a field. Its ε∞ was very uneven or far too large, as a level in the gap can make it, and is left out.", "HSE06's highest filled and lowest empty levels at Γ, which may be a defect's, lie 1.22, 1.22, 0.88, 1.44 eV apart in the cells. It puts the six levels on each side of the gap 0.48 eV further apart, on average, than r²SCAN does.", "The cells' own indices are 2.877, 2.780, 3.003, 2.740, and those cells' mean density is 4.496 g/cm³."]}, "run_times": ["melt and quench on a learned NEP in LAMMPS, and an anneal on PET-MAD-S 1.6, 6 runs (100 atoms): 915 to 983 s each on 4 vCPUs (AMD EPYC).", "r²SCAN+rVV10 relaxation in VASP, 6 runs (100 atoms): 454 to 2,380 s each on 16 vCPUs (AMD EPYC).", "r²SCAN response to a field in VASP, 4 runs (100 atoms): 1,493 to 2,316 s each on 16 vCPUs (AMD EPYC, Intel Xeon).", "r²SCAN+rVV10 force constants in VASP, 4 runs (100 atoms): 477 to 896 s each on 16 vCPUs (AMD EPYC, Intel Xeon).", "r²SCAN+rVV10 elastic constants in VASP, 6 runs (100 atoms): 663 to 1,082 s each on 16 vCPUs (AMD EPYC, Intel Xeon).", "HSE06 levels in VASP, 4 runs (100 atoms): 159 to 297 s each on 16 vCPUs (AMD EPYC, Intel Xeon).", "r²SCAN optical spectrum in VASP, 4 runs (100 atoms): 488 to 736 s each on 16 vCPUs (AMD EPYC, Intel Xeon)."]}